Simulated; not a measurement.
{"formula": "Cs2ZnGe3Se8", "space_group": "P2_12_12_1", "property": "relaxed structure and ground state", "method": {"name": "vdW-DF2", "program": "VASP 6.6.1", "in_general": "The crystal is relaxed with density functional theory in VASP, a plane-wave PAW code, using vdW-DF2, a nonlocal van der Waals functional, with spin. DFT starts from a learned potential's guess (PET-MAD or PET-OMat) where that lies near the starting structure, and from the starting structure too where the guess goes far. A few collinear magnetic orders are tried wherever a moment survives, and the relaxation keeps the starting symmetry unless such an order lowers it. All this is at 0 K, for perfectly ordered crystals, without zero-point energy, spin–orbit coupling or a Hubbard U. VASP gives the energies, forces and stresses, and our own optimiser moves the atoms and the cell, with the stress corrected for the finite cutoff."}, "values": {"volume_Å3_per_atom": 34.01, "density_g_per_cm3": 4.12, "formation_energy_eV_per_atom": -0.656, "band_gap_eV": 0.89, "least_direct_gap_eV": 0.89, "magnetic_order": "none"}, "structure": {"cell": {"a": 7.882, "b": 13.101, "c": 18.448}, "sites": [["Cs", "4a", 0.2428, 0.1887, 0.3478], ["Cs", "4a", 0.2479, 0.1237, 0.9473], ["Zn", "4a", 0.0094, 0.9976, 0.6518], ["Ge", "4a", 0.0083, 0.5215, 0.3474], ["Ge", "4a", 0.2357, 0.5536, 0.6781], ["Ge", "4a", 0.2385, 0.5625, 0.0181], ["Se", "4a", 0.0045, 0.8966, 0.0479], ["Se", "4a", 0.0069, 0.9041, 0.2613], ["Se", "4a", 0.0156, 0.1153, 0.7638], ["Se", "4a", 0.0197, 0.1157, 0.5395], ["Se", "4a", 0.2339, 0.3681, 0.6432], ["Se", "4a", 0.2413, 0.129, 0.1508], ["Se", "4a", 0.2404, 0.3727, 0.8439], ["Se", "4a", 0.2408, 0.3767, 0.0521]], "relaxed_in": "vdW-DF2", "starting_structure": "a measured one from the Crystallography Open Database", "before_relaxation": {"space_group": "P2_12_12_1", "cell": {"a": 7.576, "b": 12.619, "c": 17.654}, "sites": [["Cs", "4a", 0.2452, 0.1851, 0.3484], ["Cs", "4a", 0.2486, 0.1255, 0.9464], ["Zn", "4a", 0.0125, 0.9973, 0.6516], ["Ge", "4a", 0.0114, 0.5195, 0.3476], ["Ge", "4a", 0.2362, 0.549, 0.679], ["Ge", "4a", 0.2377, 0.5607, 0.0168], ["Se", "4a", 0.003, 0.8973, 0.0482], ["Se", "4a", 0.0045, 0.9037, 0.2612], ["Se", "4a", 0.0162, 0.1115, 0.7648], ["Se", "4a", 0.0212, 0.1159, 0.5392], ["Se", "4a", 0.2362, 0.367, 0.6411], ["Se", "4a", 0.2372, 0.1281, 0.1502], ["Se", "4a", 0.2383, 0.3751, 0.8447], ["Se", "4a", 0.241, 0.379, 0.0536]]}}, "measured": ["Measured at an unlisted temperature: a = 7.576 Å, b = 12.619 Å and c = 17.654 Å (Morris et al., Chemistry of Materials, 2013; COD 4001807). The relaxed volume is 12.9% larger. In the measured cell, the relaxed fractional coordinates put every atom within 0.06 Å of its measured place."], "notes_on_the_results": {"notes": ["Relaxed Cs₂ZnGe₃Se₈: space group P2_12_12_1, 56 atoms in the primitive cell, 34.01 Å³ per atom, 4.12 g/cm³", "Neighbours: Cs1 has 10 Se at 3.72 to 4.46 Å [1 more Se at 4.68 Å]. Cs2 has 9 Se at 3.76 to 4.01 Å. Zn has 4 Se at 2.56 to 2.59 Å [ZnSe₄ tetrahedron, angles 100 to 116°]. Ge1, Ge2 and Ge3 have 4 Se at 2.39 to 2.53 Å [GeSe₄ tetrahedron, angles 97 to 116°]. Se1, Se2 and Se8 have 2 Ge at 2.48 to 2.53 Å (83 to 102° apart) and 3 Cs at 3.84 to 4.46 Å. Se3 and Se6 have 1 Ge at 2.39 to 2.42 Å, 1 Zn at 2.57 to 2.58 Å (Ge–Se–Zn 98 to 104°) and 2 Cs at 3.72 to 3.93 Å. Se4 has 1 Ge at 2.40 Å, 1 Zn at 2.59 Å (Ge–Se–Zn 99°) and 3 Cs (1 at 3.96, 1 at 4.01 and 1 at 4.06 Å). Se5 has 2 Ge at 2.49 and 2.51 Å (83° apart) and 2 Cs at 3.95 and 4.08 Å. Se7 has 1 Ge at 2.42 Å, 1 Zn at 2.56 Å (Ge–Se–Zn 105°) and 1 Cs at 3.78 Å. The shortest Ge–Ge distance is 3.33 Å and Zn–Ge 3.76 Å.", "Formation energy: −0.656 eV per atom, from bcc Cs (space group Im-3m), hcp Zn (space group P6_3/mmc), Ge (space group Fd-3m) and trigonal Se (space group P3_121).", "Magnetism: no moments survive from a start with parallel spins.", "Band gap (vdW-DF2): 0.89 eV, direct, at Γ."]}, "run_times": {"this_calculation": ["The learned potential PET-MAD, first guess at the structure, which DFT may not use (56 atoms): 11 s on 4 vCPUs (Intel Xeon).", "VASP, vdW-DF2 single point, 3 runs (56 atoms): from 9.6 min (4 k-points, spin-polarised, light settings) to 17 min (16 k-points) on 32 vCPUs, summing to 42 min.", "The learned potential PET-OMat, finite-difference Hessian to precondition DFT's relaxation, 2 runs (56 atoms): 20 to 26 s each on 4 vCPUs (AMD EPYC).", "VASP, vdW-DF2 relaxation, 2 runs (56 atoms): 35 min (4 k-points, 6 steps) and 37 min (6 k-points, 4 steps) on 32 vCPUs (AMD EPYC).", "VASP, vdW-DF2 single point with band energies (56 atoms, 12 k-points, bands at 43 k-points): 83 min on 32 vCPUs (Intel Xeon).", "Together these used 106 vCPU-hours."]}}